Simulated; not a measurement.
{"formula": "TaV4Ru5", "space_group": "P4/mmm", "property": "relaxed structure and formation energy", "method": {"name": "r²SCAN", "program": "dft", "known_error": "On magnetic metals in our tests, it missed measured formation enthalpies by 0.08 eV per atom and volumes by 2% on average. Its competing phases and elements may have used any of our builds. Put on one zero, their energies agreed within 0.13 meV per atom in nine of ten, but about one magnetic run in fifty ended in another state."}, "notes": ["A learned potential took the relaxation's first steps, and DFT finished it. No distortion of lower symmetry was looked for, except any that an order of spins or orbitals brings, so the crystal may be unstable against one.", "The values with spin–orbit coupling rest on a further run, with no atom moved and the spins started along c. All the others leave it out.", "The hull is built from a list of measured and predicted phases of these elements, in the same method. Most of those were relaxed by a learned potential and then loosely by DFT, which in a few left the potential's cell as it was.", "In our tests the cohesive energies of 22 transition metals missed by 0.4 eV per atom on average, and a compound carries its elements' errors in proportion.", "The states at the Fermi level are averaged over about 0.1 eV.", "A label such as V1 counts that element's sites, in the structure's order.", "The formation energy is relative to bcc Ta, bcc V and hcp Ru.", "Our list of phases has no other structure of this formula, so none was compared.", "r²SCAN can give a metal moments that are too large, or that the real one lacks, and can choose the wrong order."], "caution": "Some of these results are doubtful; see the notes after them.", "values": {"formation_energy_eV_per_atom": -0.32, "energy_above_hull_meV_per_atom": 46, "cohesive_energy_eV_per_atom": 6.13, "band_gap_eV": 0.0, "states_at_fermi_level_per_eV_per_atom": 0.91, "unenhanced_sommerfeld_coefficient_mJ_per_K2_per_mol_of_atoms": 2.14, "density_g_per_cm3": 10.65, "volume_Å3_per_atom": 13.87, "magnetic_order": "ferromagnetic", "kind_of_order_is_decided_in_this_method": false, "net_moment_μB_per_formula_unit": 1.61, "formation_energy_with_spin_orbit_eV_per_atom": -0.321, "band_gap_with_spin_orbit_eV": 0.0, "states_at_fermi_level_with_spin_orbit_per_eV_per_atom": 0.9, "dimensions_of_bonding": 3, "is_polar": false, "nearest_neighbours_Å": {"V–Ru": 2.49, "Ta–Ru": 2.88}, "neighbours": {"Ta": "8 Ru at 2.88 Å, 4 Ta at 2.95 Å and 2 V at 3.33 Å", "V1": "8 Ru (4 at 2.49 and 4 at 2.63 Å), 5 V (4 at 2.95 and 1 at 3.09 Å) and 1 Ta at 3.33 Å", "V2": "8 Ru (4 at 2.56 and 4 at 2.59 Å) and 6 V (4 at 2.95, 1 at 3.06 and 1 at 3.09 Å)", "Ru1": "8 V at 2.59 Å and 6 Ru (4 at 2.95 and 2 at 3.02 Å)", "Ru2": "4 V at 2.49 Å, 4 Ta at 2.88 Å and 5 Ru (4 at 2.95 and 1 at 2.96 Å)", "Ru3": "8 V (4 at 2.56 and 4 at 2.63 Å) and 6 Ru (4 at 2.95, 1 at 2.96 and 1 at 3.02 Å)"}, "lowest_mixture_of_other_formulas": [{"formula": "V5Ru3", "space_group": "Cmmm", "share_of_atoms": 0.5, "formation_energy_eV_per_atom": -0.367, "structure_is_from": "Alexandria"}, {"formula": "Ta2VRu5", "space_group": "Pbam", "share_of_atoms": 0.4, "formation_energy_eV_per_atom": -0.384, "structure_is_by_analogy": true}, {"formula": "V3Ru5", "space_group": "Pbam", "share_of_atoms": 0.1, "formation_energy_eV_per_atom": -0.29, "structure_is_by_analogy": true}], "energy_above_that_mixture_meV_per_atom": 46}, "structure": {"cell": {"a": 2.953, "c": 15.914}, "sites": [["Ta", "1a", 0, 0, 0], ["V", "2g", 0, 0, 0.2095], ["V", "2g", 0, 0, 0.4039], ["Ru", "1d", 0.5, 0.5, 0.5], ["Ru", "2h", 0.5, 0.5, 0.1244], ["Ru", "2h", 0.5, 0.5, 0.3103]], "relaxed_in": "r²SCAN", "before_relaxation": {"source": "a calculated one from the Alexandria database", "space_group": "P4/mmm", "cell": {"a": 2.964, "c": 16.108}, "sites": [["Ta", "1a", 0, 0, 0], ["V", "2g", 0, 0, 0.2093], ["V", "2g", 0, 0, 0.4038], ["Ru", "1d", 0.5, 0.5, 0.5], ["Ru", "2h", 0.5, 0.5, 0.1233], ["Ru", "2h", 0.5, 0.5, 0.3105]]}}, "notes_on_the_results": {"notes": ["Another state ties with parallel spins, which are shown by convention.", "The magnetic order is undecided, since the lowest states are too close to rank with confidence."]}, "run_times": {"relaxation_and_ground_state": ["The learned potential PET-OMat, first guess at the structure, which DFT may not use (10 atoms): 10 s on 4 vCPUs (AMD EPYC).", "r²SCAN single point, 10 runs (10 atoms): from 11 s (64 k-points, spin-polarised) to 1.8 min (507 k-points, spin-polarised, light settings) on 4 vCPUs (AMD EPYC), summing to 5.9 min.", "r²SCAN single point, 16 runs (spin-polarised): from 15 s (20 atoms, 196 k-points, light settings) to 49 s (20 atoms, 200 k-points, light settings) on 16 vCPUs (AMD EPYC), summing to 8.2 min.", "r²SCAN relaxation, 4 runs (spin-polarised): from 15 s (10 atoms, 324 k-points, 4 steps) to 84 s (20 atoms, 338 k-points, 4 steps) on 16 vCPUs (AMD EPYC), summing to 4.0 min.", "r²SCAN single point, 9 runs (spin-polarised, light settings): from 23 s (20 atoms, 196 k-points) to 2.7 min (40 atoms, 128 k-points) on 16 vCPUs (AMD EPYC), summing to 7.3 min.", "r²SCAN single point (10 atoms, 507 k-points, spin-polarised, light settings): 64 s on 4 vCPUs (AMD EPYC).", "r²SCAN single point with band energies (10 atoms, 676 k-points, bands at 169 k-points, spin-polarised): 24 s on 16 vCPUs (AMD EPYC).", "r²SCAN single point with density of states (10 atoms, 162 k-points, 1,296-point k-mesh for the density of states, spin-polarised): 19 s on 16 vCPUs (AMD EPYC).", "r²SCAN+SOC single point with density of states (10 atoms, 162 k-points, 1,296-point k-mesh for the density of states): 44 s on 16 vCPUs (AMD EPYC).", "Together these used 6.1 vCPU-hours."]}}